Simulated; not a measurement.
{"formula": "Ba2ZrS4", "space_group": "I4/mmm", "property": "point defect", "of": {"defect": "interstitial H"}, "method": {"name": "r²SCAN+rVV10 supercell at one k-point, searched from several starting structures in PBEsol, corrected for its size, and set against HSE06's band edges", "program": "VASP 6.6.1, with our DFT code for the band edges and the permittivity, and pydefect 0.10.1 for the correction", "known_error": "This sort of defect wasn't checked systematically, but donors' levels deeper than 0.1 eV were 0.4 eV from measured ones on average, and anion vacancies' 0.6 eV; formation energies were 0.5 eV off for Schottky and Frenkel pairs, nearly all in halides, and a like calculation of neutral oxygen vacancies was 0.8 eV off."}, "notes": ["Charges from +1 to −1 were calculated, in a supercell of 56 atoms whose images lie 9.9 Å apart. There, at one mean-value k-point, away from Γ, VASP relaxed twelve defect structures with PBEsol, and then, with r²SCAN+rVV10, the best at each charge that the defect held. A relaxation stops, often at its first step in the second functional, once it is predicted to gain under 4 meV more in the first or 8 meV in the second, and that gain is counted. One that runs out of steps may have up to 50 meV left. The size correction (after Kumagai and Oba) uses a static permittivity of 17 to 47 by axis.", "Only its likeliest places were calculated, so a lower one may have been missed. Only the nearest neighbours are listed, so longer bonds may be left out."], "caution": "Some of these results are doubtful; see the notes after them.", "structure": {"cell": {"a": 4.959, "c": 15.761}, "sites": [["Ba", "4e", 0, 0, 0.3582], ["Zr", "2a", 0, 0, 0], ["S", "4c", 0, 0.5, 0], ["S", "4e", 0, 0, 0.1636]], "relaxed_in": "r²SCAN+rVV10", "starting_structure": "a calculated one from the Materials Project"}, "values": {"stable_charges": null, "transition_levels": null, "formation_energy_with_fermi_level_at_valence_band_top_eV": null, "formation_energy_with_fermi_level_in_mid_gap_eV": null}, "ground_state": {"method": "r²SCAN+rVV10", "program": "our DFT code", "energy_above_hull_meV_per_atom": 0, "magnetic_order": "none"}, "notes_on_the_results": {"notes": ["The band edges are HSE06's, by our DFT code, 1.4 eV apart. Aligned by the mean electrostatic potential, HSE06's valence-band top lies 0.35 eV below r²SCAN+rVV10's, and its conduction-band bottom 0.12 eV above r²SCAN+rVV10's, whose gap is 0.89 eV with the supercell's settings. Unless it is said below, a deep level stays put while those edges move, so its depth changes by that edge's shift.", "The defect's levels aren't settled, since the perfect crystal itself gains by the distortion that the defect sets off.", "What follows is what came out all the same, and none of it is settled. Started from the distortion around one of the defect's states, the perfect supercell falls by 0.10 eV in PBEsol, and each state's energy may hold a gain of that kind. As the Fermi level rises through the gap, the defect's charge goes from +1 to 0. (+1/0) is shallow: no deeper state of its electron was found, and a hydrogen-like model with a calculated band mass of 0.29 free-electron masses binds it by under 0.01 eV.", "At a charge of +1, it has 1 S at 1.36 Å.", "Formation energy, not settled: 0.20 eV with the Fermi level in mid-gap (−0.48 eV at the valence-band top and 0.87 eV at the conduction-band bottom), under the conditions of growth that favour the defect most, with a chemical potential, counted from the element at 0 K, of −0.71 eV for H, in equilibrium with H₂ gas at 1000 K and 1 bar. Steam and other gaseous compounds are counted only as solids at 0 K, so in a crystal that hydrogen reduces easily the true energy is higher. Where the energy is below zero, the defect would form until it had moved the Fermi level. From H₂ gas at 1000 K and 1 bar, whatever else that would form, H⁺ costs −0.48 eV with the Fermi level at the valence-band top.", "The remaining notes are on the crystal's structure and ground state.", "At its size, the gap in r²SCAN+rVV10 is typically 20 to 40% too narrow, by our tests, and can be under half the real one."]}, "run_times": {"this_property": ["Our DFT code, r²SCAN single point, 2 runs (7 atoms): 6 s (75 k-points) and 11 s (243 k-points) on 4 vCPUs (AMD EPYC).", "Our DFT code, r²SCAN single point with band energies, 3 runs (7 atoms, 147 k-points): from 7 s (bands at 4 k-points) to 12 s (bands at 66 k-points) on 4 vCPUs (AMD EPYC), summing to 28 s.", "Our DFT code, HSE06 single point with band energies (7 atoms, 72 k-points, bands at 1 k-point): 32 s on 16 vCPUs (AMD EPYC).", "Our DFT code, r²SCAN DFPT Γ-point phonons, permittivity and Born charges with their ground state (7 atoms, 147 k-points, 1,176-point k-mesh for the density and further k-points of its own for the field's response): 52 s on 16 vCPUs (AMD EPYC).", "Our DFT code, r²SCAN DFPT Γ-point phonons with their ground state (7 atoms, 512 k-points): 44 s on 16 vCPUs (AMD EPYC).", "pydefect, finite-size charge corrections, 13 runs: 2 to 3 s each on 4 vCPUs (AMD EPYC), summing to 32 s.", "Its runs, timed or not, include those on the perfect crystal, and any on an element, but not those behind its hull of competing phases."]}}